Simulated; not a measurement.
{"formula": "GaPuO4(OH)2", "space_group": "P-1", "property": "band gap", "method": {"name": "HSE06, without phonons or spin–orbit coupling", "program": "dft", "known_error": "We have no test on such magnets, and in our tests on four magnetic dioxides of actinides HSE06 missed the measured gap by 0.3 eV on average."}, "notes": ["Whether the gap is direct is judged in the zone of the magnetic cell, which is twice as large as the crystal's primitive cell and folds its bands.", "Spin–orbit coupling, which is left out, splits a partly filled f shell, and may change this gap markedly.", "The remaining notes are on the crystal's structure and ground state.", "A partly filled 5f shell has several states in r²SCAN, and a calculation can end in one that is up to 0.1 eV per atom above the lowest, with another gap and another ranking of the magnetic orders.", "r²SCAN puts the filled 5f levels of plutonium too high and the empty ones too low, so the real gap may be much wider than r²SCAN's, as it was by 1.5 to 2 eV in our tests of three dioxides.", "r²SCAN can choose the wrong magnetic order, or give one to a crystal that really has none."], "caution": "The crystal's structure or ground state is in some doubt; see the notes after the results.", "values": {"band_gap_eV": 2.85, "gap_type": "indirect, but nearly direct", "least_direct_gap_eV": 2.88, "band_gap_with_spin_orbit_eV": null}, "structure": {"cell": {"a": 4.94, "b": 5.015, "c": 5.428, "alpha": 62.64, "beta": 89.65, "gamma": 64.63}, "sites": [["Ga", "1a", 0, 0, 0], ["Pu", "1f", 0.5, 0, 0.5], ["O", "2i", 0.0779, 0.5439, 0.2288], ["O", "2i", 0.2576, 0.8604, 0.7428], ["O", "2i", 0.3754, 0.8803, 0.2562], ["H", "2i", 0.1094, 0.4725, 0.7836]], "relaxed_in": "r²SCAN", "starting_structure": "a calculated one from the Alexandria database"}, "ground_state": {"method": "r²SCAN", "program": "dft", "energy_above_hull_meV_per_atom": 112, "band_gap_eV": 1.62, "band_gap_with_spin_orbit_eV": 1.44, "magnetic_order": "antiferromagnetic"}, "notes_on_the_results": {"notes": ["HSE06 with spin–orbit coupling isn't set up here for magnets. The change that the coupling makes in r²SCAN would leave a gap of 2.66 eV, but what it does to this partly filled shell there needn't hold in HSE06.", "The remaining notes are on the crystal's structure and ground state.", "The ground state's moments on plutonium are the spins alone, without the orbital moments that spin–orbit coupling brings. The real moments on plutonium, and their order, may be quite different, or they may vanish."]}, "run_times": {"this_property": ["HSE06 single point with band energies, 2 runs (20 atoms, 32 k-points, bands at 4 k-points, spin-polarised): 5.6 to 6.7 min each on 16 vCPUs (Intel Xeon).", "PBEsol+U single point, 2 runs (20 atoms, 18 k-points, spin-polarised): 18 to 20 s each on 4 vCPUs (Intel Xeon).", "PBEsol+U search for the lowest filling of the orbitals (20 atoms, 18 k-points, spin-polarised, light settings): 15 s on 4 vCPUs (Intel Xeon).", "Together these used 3.3 vCPU-hours."]}}